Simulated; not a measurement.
{"formula": "Hf2ZrPt4Sb4", "space_group": "I-42m", "property": "Seebeck coefficient against doping and temperature", "of": {"carriers": "electrons"}, "method": {"name": "Boltzmann equation at a constant relaxation time, on HSE06's bands with spin–orbit coupling, as our own script fitted them to its levels and r²SCAN's", "program": "The DFT code and BoltzTraP2 26.3.1", "known_error": "In our only tests with gaps over 1 eV in r²SCAN, on three oxides and TiCoSb, whose gaps reach 2.2 eV, it fell short of all 14 measured coefficients, typically by a third."}, "notes": ["BoltzTraP2 interpolated the bands from 208 k-points that symmetry leaves distinct, and misses further points near the edges by about 2 meV.", "In an intermetallic compound of a transition metal, HSE06 can make the gap far too wide.", "Each mass is that of one parabolic band with as many electrons and the same conductivity or Seebeck coefficient.", "The values without an axis are for grains of all orientations side by side.", "While one sign of carrier conducts, the coefficient depends on how the relaxation time changes with energy, and not on its length. The second set of values has scattering in proportion to the density of states, which in doped crystals missed measurements by more, nearly always falling short, and sometimes had the wrong sign.", "Doping only moves the Fermi level in the static crystal's bands, which is crude at 10²¹ per cm³. Phonon drag and polarons are left out, and whether the crystal can be so doped or so heated isn't calculated.", "The remaining notes are on the crystal's structure and ground state.", "The gap in r²SCAN is typically 20 to 30% too narrow, by our tests.", "With spin–orbit coupling a gap in r²SCAN is usually too narrow, so it needn't be nearer the real one than the gap without."], "caution": "Some of these results are doubtful; see the notes after them.", "structure": {"cell": {"a": 6.371, "c": 12.482}, "sites": [["Hf", "4d", 0, 0.5, 0.25], ["Zr", "2a", 0, 0, 0], ["Pt", "8i", 0.2358, 0.2358, 0.1321], ["Sb", "4c", 0, 0.5, 0], ["Sb", "4e", 0, 0, 0.2662]], "relaxed_in": "r²SCAN", "starting_structure": "a calculated one from the Open Quantum Materials Database"}, "values": {"net_doping_per_cm3": [1e+18, 1e+19, 1e+20, 1e+21], "seebeck_coefficient_microvolt_per_K": {"300 K": [-446, -257, -136, -71], "600 K": [-622, -428, -257, -122], "900 K": [-711, -516, -326, -157]}, "seebeck_coefficient_with_scattering_by_density_of_states_microvolt_per_K": {"300 K": [-366, -174, -29, -32], "600 K": [-480, -285, -116, -56], "900 K": [-567, -372, -190, -81]}, "seebeck_coefficient_by_axis_microvolt_per_K": {"a": {"300 K": [-436, -246, -126, -73], "600 K": [-613, -419, -252, -127], "900 K": [-712, -517, -329, -166]}, "c": {"300 K": [-471, -283, -155, -67], "600 K": [-641, -445, -266, -113], "900 K": [-710, -514, -321, -141]}}, "conductivity_over_relaxation_time_1e18_per_ohm_m_s": {"300 K": [0.041, 0.41, 3.4, 34], "600 K": [0.035, 0.35, 3.4, 32], "900 K": [0.033, 0.32, 3.2, 30]}, "conductivity_over_relaxation_time_by_axis_1e18_per_ohm_m_s": {"a": {"300 K": [0.045, 0.44, 3.4, 31], "600 K": [0.035, 0.34, 3.2, 30], "900 K": [0.031, 0.31, 3.1, 29]}, "c": {"300 K": [0.034, 0.35, 3.6, 39], "600 K": [0.036, 0.36, 3.7, 36], "900 K": [0.035, 0.35, 3.4, 32]}}, "undoped_seebeck_coefficient_microvolt_per_K": {"900 K": 1}, "undoped_seebeck_coefficient_with_scattering_by_density_of_states_microvolt_per_K": {"900 K": -64}, "undoped_seebeck_coefficient_by_axis_microvolt_per_K": {"a": {"900 K": 50}, "c": {"900 K": -101}}, "undoped_conductivity_over_relaxation_time_1e18_per_ohm_m_s": {"900 K": 0.0021}, "undoped_conductivity_over_relaxation_time_by_axis_1e18_per_ohm_m_s": {"a": {"900 K": 0.0021}, "c": {"900 K": 0.002}}, "undoped_carriers_of_each_sign_per_cm3": {"900 K": 3.1e+16}, "fermi_level_above_the_conduction_band_bottom_eV": {"300 K": [-0.07, 0.0, 0.09, 0.26], "600 K": [-0.21, -0.09, 0.04, 0.24], "900 K": [-0.39, -0.21, -0.03, 0.21]}, "conductivity_mass_in_electron_masses": {"300 K": [0.68, 0.69, 0.82, 0.83], "600 K": [0.8, 0.8, 0.84, 0.87], "900 K": [0.87, 0.87, 0.88, 0.94]}, "seebeck_mass_in_electron_masses": {"300 K": [0.69, 0.72, 1.1, 2.4], "600 K": [1.4, 1.4, 1.7, 2.3], "900 K": [1.8, 1.8, 1.9, 2.2]}, "highest_power_factor_over_relaxation_time_1e10_W_per_m_K2_s": {"300 K": 17, "600 K": 48, "900 K": 74}, "doping_at_that_power_factor_per_cm3": {"300 K": 9e+20, "600 K": 1e+21, "900 K": 1e+21}, "seebeck_coefficient_at_that_power_factor_microvolt_per_K": {"300 K": -77, "600 K": -124, "900 K": -157}, "with_a_coefficient_of_at_least_100_microvolt_per_K": {"highest_power_factor_over_relaxation_time_1e10_W_per_m_K2_s": {"300 K": 15}, "doping_at_that_power_factor_per_cm3": {"300 K": 5e+20}, "seebeck_coefficient_at_that_power_factor_microvolt_per_K": {"300 K": -101}}, "gap_of_these_bands_eV": 1.33}, "ground_state": {"method": "r²SCAN", "program": "dft", "energy_above_hull_meV_per_atom": 0, "magnetic_order": "none"}, "notes_on_the_results": {"notes": ["The bands are r²SCAN's, corrected by a fit to HSE06's own levels at 35 k-points. Near the edges the fit misses a point that is left out of it by about 5 meV, on average.", "The bands have a gap of 1.33 eV, against a gap of 1.12 eV in r²SCAN with spin–orbit coupling.", "Within 0.3 eV of their bottom, the conduction bands have minima at the zone-boundary point k = (0, 0, 1) (one valley), at the zone-boundary point k = (0, 0, 1) (one valley, 0.11 eV higher), at the zone-boundary point k = (0, 0, 1) (one valley, 0.17 eV higher) and at the zone-boundary point k = (0, 0, 1) (one valley, 0.26 eV higher). Here k is in the reciprocal axes of the conventional cell. Valleys with a barrier of under 15 meV between them count as one.", "The undoped values hang on the gap, and the coefficient above all on the assumption that electrons and holes have the same relaxation time. At 900 K the two sets disagree even in its sign, so the bands alone don't settle it. At 900 K they hold only for a perfect crystal, since a real one's defects can outnumber so few carriers. At 300 and 600 K the gap is too wide for the sums to give them.", "The highest power factor is sought among the dopings of 10¹⁷ to 10²¹ per cm³ that give the coefficient the carriers' own sign, and leave the Fermi level within 0.5 eV of the gap. At 900 K it is still rising at one of those limits. At 300 K its coefficient is under 100 μV/K in size, so the carriers' own conduction of heat would leave a poor thermoelectric."]}, "run_times": {"this_property": ["r²SCAN+SOC single point with band energies, 5 runs (11 atoms, 36 k-points): from 21 s (bands at 20 k-points) to 61 s (bands at 58 k-points) on 16 vCPUs (AMD EPYC), summing to 3.7 min.", "r²SCAN+SOC single point with band energies, 2 runs (11 atoms, 36 k-points): 40 s (bands at 3 k-points) and 57 s (bands at 5 k-points) on 4 vCPUs.", "Gaussian-process model of a hybrid's correction to the bands, 3 runs: 2 to 3 s each on 4 vCPUs (Intel Xeon), summing to 7 s.", "HSE06+SOC single point with band energies, 3 runs (11 atoms, 16 k-points, light settings): from 75 s (bands at 12 k-points) to 96 s (bands at 9 k-points) on 32 vCPUs (AMD EPYC), summing to 4.4 min.", "BoltzTraP2, band interpolation and Boltzmann transport (11 atoms, 22 bands, 208 irreducible k-points): 12 s on 4 vCPUs (AMD EPYC).", "BoltzTraP2, band interpolation and search for valleys (11 atoms, 22 bands, 208 irreducible k-points): 9 s on 4 vCPUs (AMD EPYC).", "Together these used 3.5 vCPU-hours."]}}